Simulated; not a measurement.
{"material": "amorphous Nb₀.₇B₀.₃O₂.₂ on Si", "family": "amorphous insulators on silicon, germanium and other cubic channels", "design": {"channel": "Si", "host": "Nb", "guest": "B", "share": 0.3, "nitrogen": 0}, "what": "one cell of amorphous Nb₀.₇B₀.₃O₂.₂", "formula": "Nb24B10O75", "method": "Quenched from the melt with the learned potential PET-MAD, which also gave the vibrations, and relaxed with its cell in r²SCAN (our DFT code). The gap with vibrations is from one snapshot, so its difference from the gap at rest is noisy. A gap is at Γ. It passes over one filled level for every 20 anions, and up to as many empty ones that are spread over fewer than ten atoms. The number of empty levels that are passed over is 0 in r²SCAN, 0 in HSE06, and in dielectric-dependent PBE0 0 at rest and 2 in the snapshot. So those four gaps may not all end on the same level. With no empty level passed over in each, and the same filled ones, the gaps would be 3.54, 4.58, 5.74 and 5.33 eV. Our DFT code is version 0.2.0, and VASP is version 6.6.1, in our patched build r10. PET-MAD gives forces in two ways, as the gradient of its energy and by a quicker direct prediction, which needn't agree with it. This cell was quenched with the gradient, and the glasses in the method's own check against measurements with the direct forces. The optical permittivity is from r²SCAN in VASP.", "check_against_measurements": {"summary": "This method failed its check, against internal photoemission from one group on 12 channels and photoemission from seven groups on silicon. Between channels, a change in the insulator's conduction edge over the channel's valence edge was 0.68 eV off (root mean square), where 0.5 was allowed and predicting no change gives 0.70. A change of insulator was 0.69 eV off for electrons, against 0.64, and 0.87 for holes, against 0.92. Without silica, both were about twice as far off as predicting no change. Against internal photoemission, the conduction edges of insulators other than silica lay 0.5 eV too low on silicon, on average, and 0.5 eV too high on germanium. Barriers for holes were 0.7 eV too high on average, and Al₂O₃'s and HfO₂'s on silicon 0.9 to 2.3 eV too high. Nine of the alloy channels weren't compared, SiGe among them. The channel's gap, which the barrier for electrons subtracts, is unchecked, as are the density, the permittivity and the bonds.", "properties": {}}, "caveats": ["By our own rule, a cell is partly crystallised if its cations' strongest Bragg peak is over half a perfect crystal's. Glassy ones have 0.15 to 0.4 of it, and some lie between.", "The hybrid's gaps of these glasses can miss those of real films by about 2 eV either way. Silica's is 9.9 eV against a measured 8.9 (Afanas'ev and Stesmans, 2000)."], "quench_ps": 13.8, "partly_crystallised": false, "density_g_cm3": 3.162, "optical_permittivity_zz": 3.4, "gap_ev": {"r2scan": 3.542, "hse06": 4.576, "dielectric_dependent_pbe0": 5.745, "dielectric_dependent_pbe0_with_vibrations": 5.583}, "cations": {"B": {"anions_around": 3.1, "median_bond_angstrom": 1.371}, "Nb": {"anions_around": 5.25, "median_bond_angstrom": 1.931}}, "largest_force_left_ev_angstrom": 0.029, "structure_from_learned_potential": {"lattice_angstrom": [[12.435, 0.0, 0.0], [0.0, 12.435, 0.0], [0.0, 0.0, 12.435]], "sites_fractional": [["Nb", 0.3486, 0.7063, 0.8637], ["B", 0.006, 0.5159, 0.3289], ["Nb", 0.7604, 0.1605, 0.1723], ["O", 0.2996, 0.1388, 0.3015], ["Nb", 0.972, 0.7549, 0.7039], ["O", 0.4547, 0.6232, 0.4238], ["B", 0.6021, 0.5343, 0.2009], ["O", 0.4071, 0.2557, 0.8443], ["O", 0.0013, 0.7135, 0.117], ["O", 0.0803, 0.5121, 0.4126], ["O", 0.0885, 0.0299, 0.7486], ["Nb", 0.3582, 0.1556, 0.4504], ["O", 0.8198, 0.8742, 0.0115], ["O", 0.5758, 0.8675, 0.2347], ["O", 0.9857, 0.802, 0.4113], ["O", 0.9658, 0.1519, 0.837], ["O", 0.2991, 0.8315, 0.797], ["O", 0.5958, 0.3364, 0.6832], ["B", 0.0825, 0.948, 0.3242], ["Nb", 0.9044, 0.5274, 0.8727], ["B", 0.8878, 0.9904, 0.601], ["Nb", 0.7855, 0.8467, 0.8556], ["O", 0.5338, 0.0645, 0.8846], ["O", 0.7502, 0.1728, 0.4961], ["O", 0.1238, 0.244, 0.24], ["O", 0.8205, 0.8301, 0.2034], ["O", 0.6016, 0.4818, 0.8823], ["B", 0.9829, 0.8982, 0.462], ["Nb", 0.0057, 0.2991, 0.1983], ["O", 0.0129, 0.6751, 0.5766], ["O", 0.7875, 0.4722, 0.7539], ["O", 0.9407, 0.3814, 0.868], ["O", 0.6991, 0.7305, 0.8675], ["O", 0.3931, 0.8357, 0.3374], ["O", 0.6813, 0.2235, 0.3243], ["O", 0.0322, 0.9062, 0.0011], ["O", 0.8891, 0.209, 0.2419], ["O", 0.238, 0.1787, 0.5094], ["Nb", 0.5166, 0.7098, 0.3262], ["O", 0.0133, 0.9865, 0.4048], ["Nb", 0.0594, 0.6666, 0.4359], ["Nb", 0.9513, 0.849, 0.1268], ["O", 0.5629, 0.656, 0.6315], ["O", 0.7976, 0.9925, 0.5371], ["O", 0.6488, 0.7407, 0.0683], ["O", 0.5762, 0.8163, 0.426], ["Nb", 0.6799, 0.3886, 0.7987], ["Nb", 0.2079, 0.943, 0.7242], ["O", 0.4324, 0.6936, 0.1963], ["O", 0.3656, 0.7649, 0.5494], ["O", 0.6158, 0.9622, 0.0228], ["O", 0.9926, 0.284, 0.0456], ["Nb", 0.6895, 0.87, 0.127], ["O", 0.9659, 0.6182, 0.3177], ["O", 0.1015, 0.8186, 0.7338], ["O", 0.689, 0.964, 0.846], ["O", 0.6378, 0.2433, 0.135], ["O", 0.959, 0.9053, 0.5716], ["O", 0.198, 0.7257, 0.4257], ["O", 0.2377, 0.6407, 0.9387], ["O", 0.9063, 0.0579, 0.6814], ["O", 0.494, 0.6621, 0.9105], ["Nb", 0.6279, 0.6189, 0.9632], ["O", 0.2092, 0.7467, 0.1339], ["O", 0.6396, 0.028, 0.4395], ["Nb", 0.5182, 0.3359, 0.5516], ["Nb", 0.3753, 0.1021, 0.1812], ["Nb", 0.3434, 0.805, 0.1394], ["O", 0.8315, 0.8163, 0.7106], ["O", 0.4632, 0.2772, 0.391], ["O", 0.7343, 0.0214, 0.1972], ["O", 0.4428, 0.4631, 0.5668], ["O", 0.7538, 0.2813, 0.8752], ["O", 0.9347, 0.9633, 0.8425], ["B", 0.7312, 0.0649, 0.4925], ["Nb", 0.2879, 0.8506, 0.4519], ["Nb", 0.3929, 0.1249, 0.8849], ["O", 0.7873, 0.5633, 0.9562], ["O", 0.1544, 0.5217, 0.1394], ["O", 0.3769, 0.8048, 0.9981], ["O", 0.9472, 0.7842, 0.8769], ["O", 0.1852, 0.9247, 0.3523], ["O", 0.5697, 0.4388, 0.2482], ["O", 0.5042, 0.07, 0.2577], ["O", 0.3351, 0.9556, 0.1646], ["O", 0.0387, 0.9281, 0.2236], ["O", 0.0206, 0.5632, 0.9627], ["Nb", 0.5323, 0.9506, 0.3687], ["B", 0.6977, 0.2445, 0.4307], ["B", 0.9765, 0.0508, 0.7738], ["Nb", 0.8998, 0.2443, 0.9275], ["O", 0.6255, 0.6189, 0.2673], ["O", 0.362, 0.6284, 0.7322], ["O", 0.3042, 0.0469, 0.7838], ["O", 0.9523, 0.6158, 0.7589], ["O", 0.4442, 0.2106, 0.5786], ["O", 0.6049, 0.5389, 0.0928], ["Nb", 0.4361, 0.6256, 0.5916], ["B", 0.6127, 0.9977, 0.9196], ["O", 0.6529, 0.3354, 0.4733], ["O", 0.2314, 0.9339, 0.5781], ["B", 0.981, 0.8872, 0.9082], ["O", 0.8222, 0.1569, 0.0342], ["Nb", 0.5445, 0.292, 0.2518], ["Nb", 0.1261, 0.6275, 0.0565], ["O", 0.973, 0.4325, 0.2677], ["O", 0.4279, 0.2578, 0.1721], ["O", 0.342, 0.1242, 0.0289], ["O", 0.4057, 0.0012, 0.4536]]}, "structure_after_r2scan": {"lattice_angstrom": [[11.876, -0.318, -0.283], [-0.318, 12.473, -0.405], [-0.283, -0.405, 12.571]], "sites_fractional": [["Nb", 0.3528, 0.7132, 0.8621], ["B", 0.9752, 0.5321, 0.3016], ["Nb", 0.768, 0.1572, 0.1921], ["O", 0.2829, 0.1476, 0.2806], ["Nb", 0.9689, 0.7161, 0.7059], ["O", 0.4734, 0.6416, 0.4274], ["B", 0.6163, 0.5396, 0.2106], ["O", 0.4907, 0.2439, 0.8574], ["O", 0.0085, 0.7101, 0.1231], ["O", 0.0664, 0.53, 0.3748], ["O", 0.0877, 0.0166, 0.7599], ["Nb", 0.3293, 0.1597, 0.4374], ["O", 0.8232, 0.8572, 0.0077], ["O", 0.5512, 0.8752, 0.21], ["O", 0.9755, 0.8126, 0.4151], ["O", 0.9709, 0.1287, 0.8657], ["O", 0.3041, 0.8473, 0.809], ["O", 0.5775, 0.3143, 0.6756], ["B", 0.0809, 0.9571, 0.3232], ["Nb", 0.8898, 0.4995, 0.8698], ["B", 0.8772, 0.9998, 0.6072], ["Nb", 0.7849, 0.8179, 0.8497], ["O", 0.5245, 0.0222, 0.8775], ["O", 0.7605, 0.1919, 0.5082], ["O", 0.1456, 0.3115, 0.2635], ["O", 0.8248, 0.8349, 0.2002], ["O", 0.5855, 0.4538, 0.8955], ["B", 0.9748, 0.9153, 0.459], ["Nb", 0.0141, 0.3172, 0.2047], ["O", 0.9884, 0.6574, 0.5642], ["O", 0.761, 0.4263, 0.7786], ["O", 0.9334, 0.3589, 0.884], ["O", 0.696, 0.701, 0.8675], ["O", 0.3983, 0.8423, 0.339], ["O", 0.6981, 0.2392, 0.3359], ["O", 0.0482, 0.8911, 0.9999], ["O", 0.9106, 0.2115, 0.2559], ["O", 0.1978, 0.1494, 0.4818], ["Nb", 0.5302, 0.7213, 0.326], ["O", 0.0066, 0.9958, 0.3965], ["Nb", 0.0375, 0.6756, 0.428], ["Nb", 0.9582, 0.844, 0.1205], ["O", 0.5815, 0.6982, 0.6412], ["O", 0.7796, 0.0093, 0.546], ["O", 0.6419, 0.7368, 0.065], ["O", 0.604, 0.8488, 0.4005], ["Nb", 0.6406, 0.3386, 0.817], ["Nb", 0.2089, 0.9365, 0.7265], ["O", 0.4348, 0.6887, 0.2012], ["O", 0.3813, 0.7854, 0.5474], ["O", 0.6311, 0.9634, 0.021], ["O", 0.0044, 0.2748, 0.0571], ["Nb", 0.6898, 0.8691, 0.1241], ["O", 0.9252, 0.6286, 0.3128], ["O", 0.101, 0.8024, 0.7206], ["O", 0.6858, 0.9304, 0.842], ["O", 0.649, 0.2423, 0.1465], ["O", 0.953, 0.9322, 0.5641], ["O", 0.1889, 0.7343, 0.4302], ["O", 0.2338, 0.6478, 0.9232], ["O", 0.8918, 0.0476, 0.7052], ["O", 0.4847, 0.6384, 0.9112], ["Nb", 0.6229, 0.5956, 0.9697], ["O", 0.2284, 0.7542, 0.1231], ["O", 0.6224, 0.0585, 0.4444], ["Nb", 0.5128, 0.3518, 0.5435], ["Nb", 0.3722, 0.1117, 0.1714], ["Nb", 0.3718, 0.8113, 0.1373], ["O", 0.8307, 0.7816, 0.7045], ["O", 0.4715, 0.2833, 0.3883], ["O", 0.7296, 0.0197, 0.2191], ["O", 0.4649, 0.4883, 0.5671], ["O", 0.7398, 0.2457, 0.8855], ["O", 0.9357, 0.9383, 0.8458], ["B", 0.7236, 0.086, 0.5012], ["Nb", 0.2886, 0.8595, 0.4536], ["Nb", 0.4135, 0.1209, 0.8808], ["O", 0.7833, 0.5501, 0.9616], ["O", 0.168, 0.5276, 0.1266], ["O", 0.4053, 0.8073, 0.9973], ["O", 0.9532, 0.7617, 0.8739], ["O", 0.1848, 0.9303, 0.3575], ["O", 0.5931, 0.447, 0.2616], ["O", 0.5076, 0.0913, 0.2545], ["O", 0.343, 0.9616, 0.1622], ["O", 0.0449, 0.9398, 0.2174], ["O", 0.0164, 0.5564, 0.9583], ["Nb", 0.5251, 0.9684, 0.3525], ["B", 0.7098, 0.2624, 0.444], ["B", 0.9726, 0.0338, 0.79], ["Nb", 0.8948, 0.2246, 0.9436], ["O", 0.6431, 0.6327, 0.2717], ["O", 0.3648, 0.6508, 0.7207], ["O", 0.3108, 0.0636, 0.7735], ["O", 0.9456, 0.578, 0.754], ["O", 0.3914, 0.2502, 0.5597], ["O", 0.6058, 0.5344, 0.1029], ["Nb", 0.4518, 0.6526, 0.591], ["B", 0.6159, 0.9725, 0.9153], ["O", 0.6624, 0.3518, 0.4865], ["O", 0.2299, 0.9337, 0.5815], ["B", 0.9903, 0.8677, 0.907], ["O", 0.8235, 0.1434, 0.0547], ["Nb", 0.5559, 0.2999, 0.2581], ["Nb", 0.1306, 0.6287, 0.0495], ["O", 0.9405, 0.4497, 0.2308], ["O", 0.4315, 0.2666, 0.1702], ["O", 0.3514, 0.1217, 0.0151], ["O", 0.3962, 0.0165, 0.4421]]}, "run_times": ["r²SCAN and HSE06 on the channel's crystal in our DFT code (8 atoms): 26 s on 16 vCPUs (Intel Xeon).", "melt and quench of the insulator on the channel with PET-MAD, 10 runs (219 atoms): 747 to 1,270 s each on 16 vCPUs (AMD EPYC, Intel Xeon).", "r²SCAN relaxation of the stack in our DFT code, 10 runs (219 atoms): 192 to 514 s each on 16 vCPUs (Intel Xeon).", "melt, quench and vibrations of the glass with PET-MAD, on its energy's gradient, 6 runs (109 atoms): 3,939 to 4,280 s each on 4 vCPUs (AMD EPYC).", "r²SCAN relaxation of the glass in our DFT code, 6 runs (109 atoms): 266 to 887 s each on 16 vCPUs (AMD EPYC, Intel Xeon).", "levels of the glass in our DFT code, once with HSE06 and twice with dielectric-dependent PBE0, 6 runs (109 atoms): 284 to 439 s each on 16 vCPUs (AMD EPYC)."]}